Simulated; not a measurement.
{"formula": "MgSnBr4", "space_group": "P2/m", "property": "Bader charges", "method": {"name": "r²SCAN+rVV10, with Bader's analysis of the density", "program": "our DFT code", "known_error": "In our tests on over 100 crystals, our DFT code's and VASP's mean charges of an element differed by 0.01 e in the median, and by about 0.3 e at most, in perchlorates, where our DFT code's match a calculation with all the electrons."}, "notes": ["Sites are numbered by element in the order of the structure's list, and are given only where an element's atoms differ by 0.05 e or more.", "A Bader charge is not an oxidation state: in a salt it's usually smaller, and in an alloy it also counts how the atoms share the space.", "Our own script averages the atoms' charges, and gives any maximum of the density on a bond between two like atoms of a non-metal or metalloid to those atoms.", "The values leave out spin–orbit coupling.", "The remaining notes are on the crystal's structure and ground state.", "The gap of a halide in r²SCAN+rVV10 is typically 25 to 35% too narrow, by our tests."], "values": {"mean_charges_e": {"Mg": 1.72, "Sn": 1.17, "Br": -0.72}, "charges_of_unlike_sites_e": {"Br1": -0.67, "Br2": -0.77}, "mean_basin_volumes_Å3": {"Mg": 6.1, "Sn": 23.4, "Br": 37.6}}, "structure": {"cell": {"a": 6.26, "b": 3.987, "c": 7.261, "beta": 92.03}, "sites": [["Mg", "1a", 0, 0, 0], ["Sn", "1f", 0, 0.5, 0.5], ["Br", "2m", 0.2607, 0, 0.3038], ["Br", "2n", 0.2387, 0.5, 0.8606]], "relaxed_in": "r²SCAN+rVV10", "starting_structure": "a calculated one from the Alexandria database"}, "ground_state": {"method": "r²SCAN+rVV10", "program": "our DFT code", "energy_above_hull_meV_per_atom": 47, "magnetic_order": "none"}, "run_times": {"this_property": ["Our DFT code, r²SCAN+rVV10 single point with Bader charges (6 atoms, 210 k-points): 9 s on 4 vCPUs (AMD EPYC)."]}}